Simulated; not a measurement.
{"material": "amorphous SiO₂/largely crystalline HfO₂ with an oxide layer of 50% C and 50% Gd", "family": "dipole layers between amorphous silica and largely crystalline hafnia", "design": {"dopant": "Gd", "codopant": "C", "share": 50}, "added_cations_1e14_per_cm2": {"C": 3.63, "Gd": 3.63}, "method": "Learned potentials made this structure. NEP89 quenched the two films, and PET-MAD relaxed them, and then, with every mass set to 25 u, melted the middle of the stack at 5000 K, held it at 3200 K for 4.5 ps, cooled it to 1400 K in 9 ps and then to 100 K, and relaxed it. r²SCAN in VASP at 420 eV (PAW, Γ point, dipole correction) then relaxed it for up to 12 steps, towards 0.12 eV/Å. Atoms tagged 0 stayed where the potentials put them, and those tagged 2 moved as one body. A threshold shift is the vacuum step of a blank, which is the same stack with a layer of HfO₂, less this stack's. The learned potential is poor for open 4f shells, so it melted Y in place of Gd, and only the DFT relaxation tells the two apart. There Gd is trivalent, with its 4f electrons held in the core, so their levels are left out of the gap. In trials with C alone, no chain of bonds joined the silica to the hafnia in 12 of 16 cells. The shift of such a cell is that of two separate faces with the oxide between them, and not of a bonded gate stack. About half of the carbon was free CO₂. Our DFT code has no PAW file of Eu, Gd or Yb with 4f in the core, so VASP calculated these cells. The undoped ones are our DFT code's.", "check_against_measurements": "This method missed its check: for six elements, differences between mean shifts were 0.32 V off, where 0.25 was allowed and predicting no change gives 0.44. That supports a large change's direction, and not its size. The other quantities are unchecked. No measured shift was compared for C. Measured with Gd alone, in other stacks: about −0.35 V from a cap of unknown dose, though +0.11 V without the gate's silicon overlayer (Caraveo-Frescas et al., Applied Physics Letters, 2012).", "limits": "There is no silicon channel, gate metal or fixed charge, and the layer was put at the interface by hand. The potentials have no explicit long-range electrostatics. PET-MAD's energies favour large dipoles more than r²SCAN's do, so it probably exaggerates differences between layers. The slab's free faces can set its gap. The melt's height is fixed by an assumed volume for each oxide, which the added thickness mostly repeats.", "note": "This is one small glass. Its step scatters from glass to glass by 0.6 to 1.2 V, depending on the layer, so only the mean of many is a prediction. A state's shares are of its weight inside VASP's PAW spheres, and another division would give other shares.", "zero_of_the_shifts": "The blank only adds HfO₂ to HfO₂, which should shift nothing, yet its vacuum step lies 0.26 ± 0.05 V from that of the stack with no layer, for an unknown cause. So the zero of these shifts is unsure by about that much, and those from the blank were mostly more negative than the measured ones.", "threshold_shift_of_all_cells_V": {"mean": -0.53, "standard_error": 0.09, "cells": 125, "mean_from_the_stack_with_no_layer": -0.276}, "r2SCAN": {"vacuum_step_hafnia_less_silica_eV": -0.565, "slab_gap_eV": 4.374, "highest_filled_state_shares": {"Si": 0.0, "O": 0.95, "Hf": 0.05, "Gd": 0.0, "C": 0.0}, "lowest_empty_state_shares": {"Si": 0.02, "O": 0.25, "Hf": 0.55, "Gd": 0.13, "C": 0.05}, "threshold_shift_V": -1.527, "largest_force_left_eV_per_angstrom": 0.215, "dopants": {"C": {"effective_coordination_number": 2.72, "oxygen_bond_angstrom": 1.257, "share_of_its_oxygens_on_Si": 0.09, "share_of_its_oxygens_on_Hf": 0.36}, "Gd": {"effective_coordination_number": 6.09, "oxygen_bond_angstrom": 2.329, "share_of_its_oxygens_on_Si": 0.26, "share_of_its_oxygens_on_Hf": 0.57}}, "Si_O_Si_bridges": 46, "oxygens_on_one_Si": 4, "O_O_bonds": 0}, "structure_from_the_learned_potentials": {"cell_angstrom": [10.5, 10.5, 30.0], "elements": "Si O Si Si Si O O O O Si O O Si O O O O O Si O O Si O O Si Si O Si O Si O O O O Si O O Si O Si O O O Si Si O Si Si Si O Si O O O Si O O O O O O O O Si O O O O O Si O O O Hf Hf Hf Hf Hf Hf O Hf O Hf O O O O O Hf Hf O O O O Hf O O O Hf O O O O O Hf O O O O Hf Hf Hf Hf O O O O O O O O Hf O Hf O O O Hf O O O O Hf O O O O Hf O Hf O O Hf O Gd Gd O O O O C C O O O O O O O Gd O O Gd C O C", "tags": "1111011000111011111000110010011000100100011110010011110001100100001101111212212111112121222112222111121212112122121122111121122111221122222212221111111111111111111111", "positions_angstrom": [[7.315, 8.85, 11.888], [8.585, 9.909, 12.048], [6.48, 6.714, 13.904], [2.288, 7.262, 9.585], [8.864, 7.868, 6.486], [10.045, 1.919, 11.942], [1.64, 5.95, 10.312], [5.533, 2.681, 6.823], [7.373, 4.471, 6.183], [2.384, 2.802, 9.039], [3.436, 9.238, 12.947], [9.219, 3.926, 10.45], [4.894, 4.928, 11.921], [10.433, 10.126, 8.714], [4.454, 10.085, 10.608], [8.686, 1.08, 9.947], [9.509, 7.554, 10.625], [3.237, 1.705, 9.832], [8.258, 7.44, 9.606], [9.747, 3.645, 5.534], [7.304, 3.575, 8.627], [9.928, 2.061, 5.914], [5.471, 6.188, 12.747], [0.809, 9.24, 12.809], [4.35, 5.27, 8.943], [6.373, 3.944, 7.334], [2.409, 8.392, 10.73], [0.784, 9.171, 7.702], [3.167, 4.187, 8.824], [1.854, 5.477, 11.846], [0.676, 4.398, 12.168], [6.188, 0.344, 5.804], [8.029, 0.079, 7.65], [1.421, 7.861, 8.387], [0.02, 3.277, 11.143], [2.064, 2.247, 7.575], [4.922, 0.519, 8.157], [5.912, 2.093, 11.964], [10.311, 8.581, 6.565], [8.949, 4.845, 6.316], [3.718, 6.763, 9.022], [1.699, 6.881, 12.729], [7.624, 7.606, 12.987], [8.479, 4.551, 9.168], [4.615, 0.897, 9.682], [1.906, 10.106, 7.019], [2.13, 1.106, 6.442], [8.728, 1.013, 11.566], [5.07, 1.144, 6.657], [5.334, 5.141, 7.674], [4.597, 10.098, 12.222], [6.012, 9.441, 12.558], [5.74, 1.852, 10.363], [7.752, 5.899, 9.644], [7.746, 10.481, 6.044], [3.649, 1.097, 5.858], [9.071, 6.394, 5.811], [5.142, 5.044, 10.338], [5.619, 3.592, 12.449], [9.815, 1.931, 7.543], [0.899, 1.515, 5.444], [4.789, 1.145, 12.717], [9.45, 4.824, 7.873], [9.256, 0.728, 8.482], [8.181, 7.773, 7.971], [7.981, 8.925, 5.604], [3.288, 4.831, 12.166], [7.449, 1.711, 12.273], [8.751, 1.072, 5.327], [2.12, 8.516, 12.316], [7.107, 8.376, 10.364], [1.072, 2.98, 9.964], [3.814, 8.868, 18.789], [7.09, 9.177, 24.244], [5.395, 7.541, 19.241], [8.84, 6.593, 23.145], [5.338, 1.341, 23.142], [3.565, 4.94, 20.507], [5.338, 6.59, 23.146], [10.316, 8.87, 18.778], [7.073, 4.952, 20.544], [4.793, 9.299, 16.129], [8.818, 2.377, 19.318], [0.175, 3.417, 19.094], [1.837, 10.472, 24.614], [8.794, 3.819, 20.715], [0.093, 5.184, 22.666], [1.862, 6.286, 20.982], [0.089, 9.18, 24.245], [1.838, 6.591, 23.15], [0.086, 10.434, 22.661], [1.832, 9.095, 20.55], [1.913, 3.788, 20.751], [3.587, 10.429, 22.658], [0.089, 3.928, 24.247], [7.09, 2.454, 22.855], [1.836, 2.778, 24.67], [5.563, 7.348, 16.929], [8.822, 7.533, 19.279], [8.982, 3.078, 17.24], [8.742, 6.345, 20.982], [8.84, 8.029, 24.672], [1.857, 1.093, 20.868], [5.338, 10.47, 24.615], [7.114, 10.137, 20.525], [0.09, 7.71, 22.855], [9.524, 8.69, 15.819], [7.082, 1.094, 19.091], [8.837, 10.47, 24.619], [3.626, 10.095, 20.586], [8.84, 1.342, 23.144], [3.589, 9.177, 24.243], [0.026, 10.134, 20.526], [1.839, 8.031, 24.673], [5.335, 1.061, 21.049], [7.118, 6.168, 18.871], [7.091, 10.427, 22.659], [3.588, 7.704, 22.857], [5.342, 9.002, 20.769], [7.113, 8.723, 18.983], [9.716, 6.687, 14.894], [5.377, 2.346, 19.47], [0.088, 2.462, 22.852], [1.846, 2.293, 19.211], [3.882, 0.852, 18.982], [7.09, 7.704, 22.856], [8.836, 5.22, 24.616], [3.351, 10.212, 17.307], [5.348, 3.795, 20.858], [3.717, 6.256, 18.985], [5.339, 2.778, 24.669], [3.585, 5.177, 22.663], [0.177, 4.916, 20.54], [3.632, 3.373, 18.956], [7.086, 5.178, 22.661], [3.588, 2.455, 22.855], [5.337, 5.219, 24.619], [3.587, 3.926, 24.246], [8.84, 2.778, 24.672], [1.836, 1.343, 23.141], [5.623, 7.862, 14.738], [5.339, 8.029, 24.67], [7.089, 3.926, 24.244], [1.839, 5.221, 24.626], [0.051, 10.304, 17.045], [9.919, 7.662, 12.826], [8.844, 9.004, 20.808], [4.051, 3.503, 15.131], [7.048, 5.646, 14.894], [7.4, 2.845, 15.739], [8.397, 2.312, 16.307], [5.328, 8.149, 15.994], [6.947, 3.605, 18.843], [8.843, 1.074, 21.01], [1.872, 8.992, 17.036], [8.885, 1.167, 16.098], [10.492, 6.235, 19.05], [1.908, 1.175, 17.345], [5.427, 6.346, 20.953], [1.818, 7.563, 18.97], [10.342, 0.937, 18.968], [8.871, 6.873, 16.956], [7.575, 4.949, 16.878], [9.388, 7.423, 15.882], [4.559, 1.492, 16.156], [4.304, 2.502, 15.63]]}, "structure_after_r2SCAN": {"cell_angstrom": [10.5, 10.5, 30.0], "elements": "Si O Si Si Si O O O O Si O O Si O O O O O Si O O Si O O Si Si O Si O Si O O O O Si O O Si O Si O O O Si Si O Si Si Si O Si O O O Si O O O O O O O O Si O O O O O Si O O O Hf Hf Hf Hf Hf Hf O Hf O Hf O O O O O Hf Hf O O O O Hf O O O Hf O O O O O Hf O O O O Hf Hf Hf Hf O O O O O O O O Hf O Hf O O O Hf O O O O Hf O O O O Hf O Hf O O Hf O Gd Gd O O O O C C O O O O O O O Gd O O Gd C O C", "tags": "1111011000111011111000110010011000100100011110010011110001100100001101111212212111112121222112222111121212112122121122111121122111221122222212221111111111111111111111", "positions_angstrom": [[7.431, 8.919, 11.799], [8.721, 9.948, 11.998], [6.546, 6.741, 13.669], [2.299, 7.277, 9.584], [8.864, 7.868, 6.486], [10.099, 1.964, 11.958], [1.642, 5.984, 10.331], [5.533, 2.681, 6.823], [7.373, 4.471, 6.183], [2.384, 2.802, 9.039], [3.612, 9.194, 12.937], [9.238, 3.933, 10.443], [4.918, 4.914, 11.867], [10.433, 10.126, 8.714], [4.494, 10.105, 10.611], [8.727, 1.128, 9.942], [9.563, 7.611, 10.568], [3.249, 1.71, 9.825], [8.293, 7.459, 9.588], [9.747, 3.645, 5.534], [7.304, 3.575, 8.627], [9.928, 2.061, 5.914], [5.497, 6.242, 12.551], [0.992, 9.335, 12.776], [4.35, 5.27, 8.943], [6.373, 3.944, 7.334], [2.488, 8.408, 10.714], [0.784, 9.171, 7.702], [3.167, 4.187, 8.824], [1.893, 5.506, 11.859], [0.698, 4.446, 12.176], [6.188, 0.344, 5.804], [8.029, 0.079, 7.65], [1.421, 7.861, 8.387], [0.049, 3.323, 11.154], [2.064, 2.247, 7.575], [4.922, 0.519, 8.157], [5.964, 2.114, 11.961], [10.311, 8.581, 6.565], [8.949, 4.845, 6.316], [3.718, 6.763, 9.022], [1.828, 6.922, 12.733], [7.708, 7.621, 12.814], [8.48, 4.556, 9.173], [4.635, 0.914, 9.684], [1.906, 10.106, 7.019], [2.13, 1.106, 6.442], [8.795, 1.06, 11.562], [5.07, 1.144, 6.657], [5.334, 5.141, 7.674], [4.708, 10.129, 12.216], [6.183, 9.595, 12.474], [5.763, 1.869, 10.359], [7.781, 5.918, 9.664], [7.746, 10.481, 6.044], [3.649, 1.097, 5.858], [9.071, 6.394, 5.811], [5.173, 4.981, 10.29], [5.669, 3.616, 12.434], [9.815, 1.931, 7.543], [0.899, 1.515, 5.444], [4.832, 1.18, 12.72], [9.45, 4.824, 7.873], [9.256, 0.728, 8.482], [8.181, 7.773, 7.971], [7.981, 8.925, 5.604], [3.316, 4.816, 12.132], [7.501, 1.734, 12.249], [8.751, 1.072, 5.327], [2.268, 8.54, 12.309], [7.167, 8.457, 10.285], [1.09, 3.001, 9.974], [3.997, 8.948, 18.293], [7.285, 9.201, 23.708], [5.573, 7.603, 18.784], [9.035, 6.617, 22.609], [5.533, 1.365, 22.607], [3.761, 4.979, 19.982], [5.533, 6.614, 22.61], [10.479, 8.915, 18.238], [7.266, 4.982, 20.045], [5.104, 9.525, 15.761], [9.023, 2.384, 18.83], [0.349, 3.457, 18.571], [2.032, 10.496, 24.078], [8.987, 3.856, 20.19], [0.288, 5.208, 22.13], [2.047, 6.308, 20.443], [0.284, 9.204, 23.709], [2.033, 6.615, 22.614], [0.28, 10.458, 22.125], [2.009, 9.145, 19.999], [2.105, 3.827, 20.2], [3.782, 10.453, 22.123], [0.284, 3.952, 23.711], [7.285, 2.478, 22.319], [2.031, 2.802, 24.134], [5.695, 7.512, 16.598], [8.998, 7.591, 18.815], [9.171, 2.885, 16.715], [8.94, 6.373, 20.478], [9.035, 8.053, 24.136], [2.037, 1.132, 20.362], [5.533, 10.494, 24.08], [7.295, 10.18, 20.021], [0.285, 7.734, 22.319], [9.777, 8.552, 15.143], [7.273, 1.129, 18.591], [9.032, 10.494, 24.084], [3.801, 10.142, 20.077], [9.035, 1.366, 22.608], [3.784, 9.201, 23.707], [0.221, 10.168, 20.009], [2.034, 8.055, 24.137], [5.525, 1.097, 20.512], [7.307, 6.214, 18.405], [7.286, 10.451, 22.123], [3.783, 7.728, 22.322], [5.516, 9.052, 20.281], [7.298, 8.766, 18.528], [9.85, 6.379, 14.666], [5.562, 2.389, 18.951], [0.283, 2.486, 22.316], [2.038, 2.344, 18.713], [4.009, 0.932, 18.505], [7.285, 7.728, 22.32], [9.031, 5.244, 24.08], [3.533, 10.312, 16.831], [5.539, 3.828, 20.32], [3.932, 6.308, 18.486], [5.534, 2.802, 24.133], [3.78, 5.201, 22.127], [0.357, 4.949, 20.018], [3.829, 3.432, 18.429], [7.281, 5.202, 22.125], [3.783, 2.479, 22.32], [5.532, 5.243, 24.083], [3.782, 3.95, 23.71], [9.035, 2.802, 24.136], [2.031, 1.367, 22.605], [5.699, 7.932, 14.417], [5.534, 8.053, 24.134], [7.284, 3.95, 23.708], [2.034, 5.245, 24.09], [0.24, 10.358, 16.499], [10.032, 7.777, 12.803], [9.045, 9.054, 20.307], [4.249, 3.855, 15.091], [7.116, 5.663, 14.634], [7.5, 2.81, 15.277], [8.495, 2.194, 15.769], [5.505, 8.312, 15.657], [7.164, 3.628, 18.347], [9.039, 1.104, 20.483], [2.099, 9.069, 16.46], [8.927, 1.04, 15.47], [10.64, 6.261, 18.53], [2.083, 1.244, 16.822], [5.616, 6.367, 20.452], [2.003, 7.59, 18.406], [10.558, 0.976, 18.461], [8.966, 7.017, 16.596], [7.878, 4.886, 16.501], [9.552, 7.323, 15.489], [4.75, 1.705, 15.859], [4.488, 2.787, 15.471]]}, "run_times": ["melt and quench of 2 cells with the learned potential PET-MAD, 64 runs (166 atoms): 3,452 to 7,091 s each on 4 vCPUs (AMD EPYC).", "r²SCAN relaxation in VASP, 126 runs (166 atoms): 1,033 to 8,499 s each on 16 vCPUs (AMD EPYC, Intel Xeon).", "HSE06 single point in VASP, 4 runs (166 atoms): 1,476 to 3,916 s each on 16 vCPUs (AMD EPYC)."]}